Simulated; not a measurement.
{"formula": "C13H16FNO", "space_group": "P2_1", "property": "relaxed structure and formation energy", "method": {"name": "r²SCAN+rVV10", "program": "dft", "known_error": "On molecular and organic crystals with hydrogen in our tests, none with a Hubbard U, it put 14 formation energies 0.1 eV per atom below their measured enthalpies, and made volumes 5% too small, on average. Its competing phases and elements may have used any of our builds. Put on one zero, their energies agreed within 0.13 meV per atom in nine of ten, but about one magnetic run in fifty ended in another state."}, "notes": ["The hull is built from a list of measured and predicted phases of these elements, in the same method. Most of those were relaxed by a learned potential and then loosely by DFT, which in a few left the potential's cell as it was.", "The formation energy leaves out zero-point energy, which matters with so much hydrogen, and in our tests those of compounds rich in N–H bonds lay 0.06 to 0.19 eV per atom below their measured enthalpies.", "The cohesive energy is relative to free atoms, and not to free molecules.", "An organic compound can lie far above the hull and still keep, since its bonds change only over high barriers.", "The groups are judged by their atoms' distances, and leave out bonds to metals.", "A label such as C1 counts that element's sites, in the structure's order.", "The formation energy is relative to graphite, H₂ molecules, O₂ molecules, N₂ molecules and F₂ molecules.", "Our list of phases has no other structure of this formula, so none was compared.", "In a crystal of molecules, the gap in r²SCAN+rVV10 was typically 35 to 45% narrower than by G₀W₀ in our tests."], "structure": {"cell": {"a": 5.119, "b": 6.424, "c": 16.325, "beta": 90.86}, "sites": [["C", "2a", 0.0172, 0, 0.2226], ["C", "2a", 0.0365, 0.6738, 0.8363], ["C", "2a", 0.0967, 0.5151, 0.1151], ["C", "2a", 0.115, 0.0193, 0.9395], ["C", "2a", 0.1347, 0.3432, 0.1652], ["C", "2a", 0.161, 0.1328, 0.543], ["C", "2a", 0.1605, 0.2228, 0.6927], ["C", "2a", 0.1878, 0.3076, 0.6058], ["C", "2a", 0.2435, 0.6832, 0.8924], ["C", "2a", 0.2854, 0.8511, 0.9439], ["C", "2a", 0.3298, 0.8756, 0.6478], ["C", "2a", 0.3546, 0.957, 0.5604], ["C", "2a", 0.3595, 0.0519, 0.7099], ["H", "2a", 0.0365, 0.6593, 0.3008], ["H", "2a", 0.0379, 0.5697, 0.4549], ["H", "2a", 0.0404, 0.4281, 0.5951], ["H", "2a", 0.1472, 0.1525, 0.9791], ["H", "2a", 0.1369, 0.8031, 0.6545], ["H", "2a", 0.1863, 0.194, 0.481], ["H", "2a", 0.2308, 0.6456, 0.1191], ["H", "2a", 0.2978, 0.3356, 0.208], ["H", "2a", 0.3258, 0.8305, 0.5163], ["H", "2a", 0.3348, -0.0047, 0.7724], ["H", "2a", 0.3731, 0.4306, 0.7693], ["H", "2a", 0.3802, 0.3817, 0.6011], ["H", "2a", 0.4492, 0.8486, 0.9864], ["H", "2a", 0.4447, 0.62, 0.2935], ["H", "2a", 0.4742, 0.7535, 0.6603], ["H", "2a", 0.4463, 0.5153, 0.4482], ["O", "2a", 0.2426, 0.9689, 0.2485], ["N", "2a", 0.1881, 0.3872, 0.7534], ["F", "2a", 0.411, 0.5212, 0.8994]], "relaxed_in": "r²SCAN+rVV10", "before_relaxation": {"source": "a measured one from the Crystallography Open Database", "space_group": "P2_1", "cell": {"a": 5.18, "b": 6.531, "c": 16.652, "beta": 91.34}, "sites": [["C", "2a", 0.0126, 0, 0.2227], ["C", "2a", 0.0402, 0.6712, 0.8358], ["C", "2a", 0.0902, 0.5067, 0.1158], ["C", "2a", 0.1175, 0.008, 0.9393], ["C", "2a", 0.127, 0.3395, 0.1662], ["C", "2a", 0.1598, 0.1419, 0.5456], ["C", "2a", 0.1622, 0.2294, 0.6925], ["C", "2a", 0.1872, 0.3138, 0.6074], ["C", "2a", 0.2429, 0.6779, 0.8924], ["C", "2a", 0.2838, 0.8416, 0.944], ["C", "2a", 0.3317, 0.8884, 0.648], ["C", "2a", 0.3544, 0.97, 0.5622], ["C", "2a", 0.3607, 0.0613, 0.7095], ["H", "2a", 0.014, 0.6686, 0.3028], ["H", "2a", 0.0175, 0.5855, 0.4532], ["H", "2a", 0.0519, 0.4182, 0.5971], ["H", "2a", 0.1447, 0.1227, 0.9736], ["H", "2a", 0.1615, 0.8217, 0.6538], ["H", "2a", 0.1869, 0.1981, 0.4912], ["H", "2a", 0.2055, 0.6198, 0.1188], ["H", "2a", 0.2697, 0.3393, 0.2031], ["H", "2a", 0.3235, 0.8571, 0.5235], ["H", "2a", 0.3368, 0.0061, 0.7642], ["H", "2a", 0.345, 0.4317, 0.7679], ["H", "2a", 0.3575, 0.3806, 0.6023], ["H", "2a", 0.4235, 0.84, 0.982], ["H", "2a", 0.4631, 0.6195, 0.2927], ["H", "2a", 0.4671, 0.7841, 0.6584], ["H", "2a", 0.4685, 0.5223, 0.4455], ["O", "2a", 0.2369, 0.9689, 0.2474], ["N", "2a", 0.1905, 0.3917, 0.7527], ["F", "2a", 0.406, 0.516, 0.8999]]}}, "values": {"formation_energy_eV_per_atom": -0.23, "energy_above_hull_meV_per_atom": 151, "cohesive_energy_eV_per_atom": 4.8, "band_gap_eV": 3.87, "gap_is_direct": false, "least_direct_gap_eV": 3.91, "density_g_per_cm3": 1.37, "volume_Å3_per_atom": 8.39, "magnetic_order": "none", "covalent_groups_of_non_metals_per_formula_unit": {"C13H16FNO": 1}, "dimensions_of_bonding": 0, "is_polar": true, "nearest_neighbours_Å": {"H–N": 1.02, "C–H": 1.08, "C–O": 1.24, "C–F": 1.35, "C–C": 1.38}, "neighbours": {"C1": "1 O at 1.24 Å, 1 N at 1.34 Å and 1 C at 1.50 Å", "C2": "3 C (1 at 1.39, 1 at 1.40 and 1 at 1.50 Å)", "C3, C4, C5 and C10": "1 H at 1.08 Å and 2 C at 1.38 to 1.40 Å (C–C–C 119 to 122°)", "C6, C8, C11, C12 and C13": "2 H at 1.09 to 1.10 Å (106 to 107° apart) and 2 C at 1.52 to 1.53 Å (C–C–C 111 to 112°)", "C7": "1 H at 1.09 Å, 1 N at 1.45 Å and 2 C at 1.52 and 1.53 Å", "C9": "1 F at 1.35 Å and 2 C at 1.38 and 1.39 Å", "H1, H2, H3, H4, H5, H6, H7, H8, H9, H10, H12, H13, H14, H15 and H16": "1 C at 1.08 to 1.10 Å", "H11": "1 N at 1.02 Å, facing 1 O at 2.01 Å (N–H···O 155°)", "O": "1 C at 1.24 Å", "N": "1 H at 1.02 Å and 2 C at 1.34 and 1.45 Å (C–N–C 122°)", "F": "1 C at 1.35 Å"}, "lowest_mixture_of_other_formulas": [{"formula": "CH4", "space_group": "I-43m", "share_of_atoms": 0.391, "formation_energy_eV_per_atom": -0.258, "structure_is_from": "the Materials Project"}, {"formula": "C", "share_of_atoms": 0.328}, {"formula": "NH4F", "space_group": "P-43m", "share_of_atoms": 0.188, "formation_energy_eV_per_atom": -0.962, "structure_is_from": "our own calculations"}, {"formula": "H2O", "space_group": "R-3", "share_of_atoms": 0.094, "formation_energy_eV_per_atom": -1.067, "structure_is_from": "the Materials Project"}], "energy_above_that_mixture_meV_per_atom": 151}, "measured": ["Measured at 91 K: a = 5.180 Å, b = 6.531 Å, c = 16.652 Å and β = 91.34° (Saeed et al., Acta Crystallographica E, 2008; COD 2219934). The relaxed volume is 4.7% smaller. In the measured cell, the relaxed fractional coordinates put every atom but H within 0.09 Å of its measured place, and every H within 0.23 Å. A measured place of H is often rough, above all where it was found with X-rays, which hardly see H and put it too near the atom that it is bonded to."], "notes_on_the_results": {"notes": ["DFT reaches this structure both by itself and after a learned potential has taken the relaxation's first steps. No distortion of lower symmetry was looked for, except any that an order of spins or orbitals brings, so the crystal may be unstable against one.", "The strongest bonds, judged by their lengths, form separate C₁₃H₁₆ONF groups, and the shortest contact between those is H–O at 2.01 Å. Between atoms other than H it is O–N at 2.96 Å.", "The NH₄F in the mixture lies 11 meV per atom below a measured form, which is in space group P6_3mc (COD 2107259).", "No moments survive from a start with parallel spins.", "The band gap is indirect, from Γ to the zone-boundary point k = (0.5, 0, 0). The least direct gap lies at the zone-boundary point k = (0.5, 0, 0). Here k is in the reciprocal axes of the conventional cell."]}, "run_times": {"relaxation_and_ground_state": ["The learned potential PET-MAD, first guess at the structure, which DFT may not use (64 atoms): 47 s on 4 vCPUs (AMD EPYC).", "r²SCAN+rVV10 single point, 2 runs (64 atoms, 18 k-points, spin-polarised): 17 to 18 s each on 16 vCPUs (AMD EPYC).", "r²SCAN+rVV10 relaxation, 4 runs (64 atoms): from 17 s (12 k-points, 8 steps) to 26 s (18 k-points, 11 steps) on 16 vCPUs (AMD EPYC), summing to 84 s.", "r²SCAN+rVV10 single point with band energies, 3 runs (64 atoms, 18 k-points): from 16 s (bands at 15 k-points) to 27 s (bands at 57 k-points) on 16 vCPUs (AMD EPYC), summing to 63 s.", "Together these used 52 vCPU-minutes."]}}